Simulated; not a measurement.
{"formula": "AsSCl", "space_group": "P2_1/c", "property": "effective masses", "method": {"name": "r²SCAN+rVV10 without spin–orbit coupling or phonons, as the bare bands' conductivity masses, averaged over each edge's carriers at 300 K", "program": "The DFT code and BoltzTraP2 26.3.1", "known_error": "In our tests against HSE06 with spin–orbit coupling, r²SCAN's mean masses were 8% off for the electrons of 12 semiconductors and 13% off for the holes of nine, which were mostly too light."}, "notes": ["A carrier's mass is the harmonic mean over directions.", "The distance to the next band is the least at one k-point, among the states within 0.1 eV of the edge.", "Coordinates of k are in the reciprocal axes of the conventional cell.", "The remaining notes are on the crystal's structure and ground state.", "The gap in r²SCAN+rVV10 is typically 20 to 30% too narrow, by our tests."], "caution": "The crystal's structure or ground state is in some doubt; see the notes after the results.", "values": {"electron_mass_mₑ": 0.87, "electron_masses_by_direction_mₑ": {"at 10° from the normal to the bc plane": 0.66, "along b": 0.83, "at 10° from c": 1.4}, "electron_density_of_states_mass_mₑ": 0.9, "effective_density_of_conduction_states_at_300_K_per_cm3": 2.2e+19, "conduction_bottom_at": "zone-boundary point k = (0.5, 0, 0)", "distance_to_the_next_conduction_band_eV": 0.02, "hole_mass_mₑ": 1.7, "hole_masses_by_direction_mₑ": {"at 21° from [101]": 0.9, "at 4° from [10−1]": 2.3, "along b": 4.4}, "hole_density_of_states_mass_mₑ": 2.8, "effective_density_of_valence_states_at_300_K_per_cm3": 1.2e+20, "valence_top_at": "near k = (0, 0.17, 0)", "distance_to_the_next_valence_band_eV": 0.34}, "structure": {"cell": {"a": 8.119, "b": 4.12, "c": 11.608, "beta": 130.14}, "sites": [["As", "4e", 0.2248, 0.1682, 0.3669], ["S", "4e", 0.0874, 0.5437, 0.1815], ["Cl", "4e", 0.3432, 0.0233, 0.0696]], "relaxed_in": "r²SCAN+rVV10", "starting_structure": "a calculated one from the Open Quantum Materials Database"}, "ground_state": {"method": "r²SCAN+rVV10", "program": "dft", "energy_above_hull_meV_per_atom": 6, "magnetic_order": "none"}, "notes_on_the_results": {"notes": ["The remaining notes are on the crystal's structure and ground state.", "Learned potentials relaxed some other structures of this formula and put them higher, and DFT didn't calculate them, so one may still be lower."]}, "run_times": {"this_property": ["r²SCAN+rVV10 single point with band energies, 5 runs (12 atoms, 36 k-points): from 6 s (bands at 56 k-points) to 18 s (bands at 263 k-points) on 16 vCPUs (Intel Xeon), summing to 57 s.", "r²SCAN+rVV10 single point with band energies, 2 runs (12 atoms, 36 k-points): 5 s (bands at 5 k-points) and 12 s (bands at 1 k-point) on 4 vCPUs.", "BoltzTraP2, band interpolation and Boltzmann transport (12 atoms, 5 bands, 564 irreducible k-points): 21 s on 4 vCPUs (AMD EPYC).", "Together these used 18 vCPU-minutes."]}}